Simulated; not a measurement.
{"formula": "K2ThSi3O9", "space_group": "P6_3/m", "property": "electric field gradients and quadrupole couplings", "method": {"name": "r²SCAN", "program": "dft", "known_error": "In our tests on 74 crystals, 83 quadrupole couplings of various elements lay typically 10% from the measured ones, and within 25% four times in five, though small ones can be far off."}, "notes": ["The gradients are for atoms at rest. Vzz is the tensor's principal value of largest size. A coupling is the size of eQVzz/h, for the isotope's tabulated quadrupole moment Q (Stone, IAEA, INDC(NDS)-0833, 2021). A site's number counts its element's sites in the structure's order.", "Spin–orbit coupling is left out, which can move the gradients at and beside Th. In our tests it moved some heavy elements' by next to nothing, and Bi's in Bi₂Se₃ by over half.", "We haven't compared a gradient at Th with measurement, so the known error doesn't cover it.", "The remaining notes are on the crystal's structure and ground state.", "The gap in r²SCAN is typically 20 to 30% too narrow, by our tests."], "caution": "Some of these results are doubtful; see the notes after them.", "values": {"sites": {"K": {"Vzz_1e21_V_per_m2": 2.57, "asymmetry": 0.0, "Vzz_axis": "along c", "isotope": "39K", "quadrupole_coupling_size_MHz": 3.74, "highest_NQR_line_MHz": 1.87}, "Th": {"Vzz_1e21_V_per_m2": 6.08, "asymmetry": 0.0, "isotope": "229Th", "quadrupole_coupling_size_MHz": 457, "highest_NQR_line_MHz": 137}, "Si": {"Vzz_1e21_V_per_m2": 3.0, "asymmetry": 0.91}, "O1": {"Vzz_1e21_V_per_m2": 7.66, "asymmetry": 0.32, "isotope": "17O", "quadrupole_coupling_size_MHz": 4.74, "highest_NQR_line_MHz": 1.39}, "O2": {"Vzz_1e21_V_per_m2": 4.29, "asymmetry": 0.1, "isotope": "17O", "quadrupole_coupling_size_MHz": 2.65, "highest_NQR_line_MHz": 0.795}}}, "structure": {"cell": {"a": 7.164, "c": 10.596}, "sites": [["K", "4f", "1/3", "2/3", 0.0511], ["Th", "2b", 0, 0, 0], ["Si", "6h", 0.4007, 0.1189, 0.25], ["O", "6h", 0.4802, 0.3779, 0.25], ["O", "12i", 0.0103, 0.7375, 0.6216]], "relaxed_in": "r²SCAN", "starting_structure": "a guess, made by putting other elements into another crystal's structure, and relaxing or resizing it with learned potentials"}, "ground_state": {"method": "r²SCAN", "program": "dft", "energy_above_hull_meV_per_atom": 0, "magnetic_order": "none"}, "notes_on_the_results": {"notes": ["Where the asymmetry is near 1, Vzz's sign and axis say little."]}, "run_times": {"this_property": ["r²SCAN single point with electric field gradients (30 atoms, 108 k-points): 9 s on 16 vCPUs (Intel Xeon)."]}}